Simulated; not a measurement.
{"material": "amorphous SiO₂/largely crystalline HfO₂ with an oxide layer of 50% Mg and 50% Sm", "family": "dipole layers between amorphous silica and largely crystalline hafnia", "design": {"dopant": "Mg", "codopant": "Sm", "share": 50}, "added_cations_1e14_per_cm2": {"Mg": 3.63, "Sm": 3.63}, "method": "Learned potentials made this structure. NEP89 quenched the two films, and PET-MAD relaxed them, and then, with every mass set to 25 u, melted the middle of the stack at 5000 K, held it at 3200 K for 4.5 ps, cooled it to 1400 K in 9 ps and then to 100 K, and relaxed it. r²SCAN in our DFT code at 500 eV (PAW, Γ point, dipole correction) then relaxed it for up to 12 steps, towards 0.12 eV/Å. Atoms tagged 0 stayed where the potentials put them, and those tagged 2 moved as one body. The undoped stacks' and crystalline oxides' values were calculated beforehand in our DFT code, with the same PAW files. A threshold shift is the vacuum step of a blank, which is the same stack with a layer of HfO₂, less this stack's. The learned potential is poor for open 4f shells, so it melted Y in place of Sm, and only the DFT relaxation tells the two apart. There Sm is trivalent, with its 4f electrons held in the core, so their levels are left out of the gap.", "check_against_measurements": "This method missed its check: for six elements, differences between mean shifts were 0.32 V off, where 0.25 was allowed and predicting no change gives 0.44. That supports a large change's direction, and not its size. The other quantities are unchecked. No measured shift was compared for Sm.", "limits": "There is no silicon channel, gate metal or fixed charge, and the layer was put at the interface by hand. The potentials have no explicit long-range electrostatics. PET-MAD's energies favour large dipoles more than r²SCAN's do, so it probably exaggerates differences between layers. The slab's free faces can set its gap. The melt's height is fixed by an assumed volume for each oxide, which the added thickness mostly repeats.", "note": "This is one small glass. Its step scatters from glass to glass by 0.6 to 1.2 V, depending on the layer, so only the mean of many is a prediction. A state's shares are as our DFT code divides it among the atoms, and another division would give other shares.", "caution": "Some of these results are doubtful; see the notes after them.", "zero_of_the_shifts": "The blank only adds HfO₂ to HfO₂, which should shift nothing, yet its vacuum step lies 0.26 ± 0.05 V from that of the stack with no layer, for an unknown cause. So the zero of these shifts is unsure by about that much, and those from the blank were mostly more negative than the measured ones.", "threshold_shift_of_all_cells_V": {"mean": -0.436, "standard_error": 0.072, "cells": 128, "mean_from_the_stack_with_no_layer": -0.172}, "r2SCAN": {"vacuum_step_hafnia_less_silica_eV": -1.197, "slab_gap_eV": 4.356, "highest_filled_state_shares": {"Si": 0.03, "O": 0.94, "Hf": 0.02, "Mg": 0.01, "Sm": 0.0}, "lowest_empty_state_shares": {"Si": 0.03, "O": 0.45, "Hf": 0.16, "Mg": 0.01, "Sm": 0.35}, "threshold_shift_V": -1.108, "largest_force_left_eV_per_angstrom": 0.345, "dopants": {"Mg": {"effective_coordination_number": 4.22, "oxygen_bond_angstrom": 2.019, "share_of_its_oxygens_on_Si": 0.47, "share_of_its_oxygens_on_Hf": 0.71}, "Sm": {"effective_coordination_number": 5.08, "oxygen_bond_angstrom": 2.311, "share_of_its_oxygens_on_Si": 0.74, "share_of_its_oxygens_on_Hf": 0.47}}, "Si_O_Si_bridges": 38, "oxygens_on_one_Si": 20, "O_O_bonds": 0}, "structure_from_the_learned_potentials": {"cell_angstrom": [10.5, 10.5, 29.0], "elements": "Si O Si Si Si O O Si O O Si O O O O O Si O Si O O O O Si O Si Si O O O O Si O O O Si Si Si O O O Si Si Si Si O Si O O O O O O Si O O Si O O O O O O O O O Si O O Si O O Hf Hf O O O O Hf O Hf O O O O O O O Hf O O O O Hf Hf O O O Hf Hf O O Hf Hf O O O Hf O O O O O O O Hf Hf O Hf O O O O O O O O Hf O Hf O Hf Hf O O Hf O Hf O Hf O Hf Hf O O Mg Mg Sm Sm Mg Mg O Sm O O O O O O O O Sm", "tags": "000101000001100001110101011000110100001110110110101011000011010011101011212221211122111211212222122122212211221122212211112211121211211221221111111111111111111111", "positions_angstrom": [[4.517, 4.554, 6.331], [3.075, 4.313, 7.024], [4.161, 9.939, 6.348], [5.558, 9.27, 15.311], [8.043, 7.101, 6.414], [4.223, 0.528, 10.36], [4.951, 3.144, 5.674], [3.866, 0.668, 8.829], [1.1, 3.578, 8.691], [8.564, 9.489, 8.779], [5.426, 1.963, 6.691], [9.291, 8.421, 11.046], [10.242, 0.328, 10.861], [9.339, 2.092, 8.419], [1.422, 2.11, 6.584], [8.844, 5.83, 5.817], [1.598, 0.598, 7.164], [9.451, 5.955, 11.837], [3.75, 1.63, 11.555], [7.598, 0.048, 11.207], [9.036, 8.365, 6.476], [5.777, 5.9, 9.749], [6.899, 2.22, 7.257], [10.125, 1.354, 14.919], [2.257, 0.732, 8.643], [4.896, 7.517, 12.681], [8.924, 9.884, 10.431], [7.51, 6.721, 7.911], [4.508, 1.939, 8.045], [8.569, 0.456, 6.522], [3.602, 6.359, 12.549], [10.19, 4.515, 12.054], [5.689, 4.797, 7.438], [5.107, 8.424, 13.966], [2.621, 10.382, 6.128], [6.006, 6.187, 8.21], [9.541, 4.578, 6.532], [8.461, 1.982, 7.038], [6.143, 6.404, 12.716], [4.942, 8.326, 11.354], [1.082, 7.345, 12.214], [9.264, 9.726, 7.312], [6.617, 5.352, 13.894], [1.97, 6.179, 12.952], [1.624, 3.633, 7.138], [4.954, 1.088, 12.526], [9.913, 7.474, 12.189], [5.227, 0.574, 5.876], [4.133, 9.248, 16.094], [0.638, 4.596, 6.273], [5.424, 5.488, 14.988], [5.017, 7.252, 7.489], [1.839, 6.492, 14.528], [5.433, 4.431, 16.223], [9.304, 4.631, 8.166], [4.519, 5.859, 5.34], [5.155, 7.275, 5.863], [0.322, 10.137, 7.357], [6.927, 8.63, 15.994], [4.07, 3.095, 11.05], [6.736, 7.377, 5.479], [0.028, 10.452, 15.623], [4.384, 8.617, 5.441], [4.37, 9.854, 7.987], [1.312, 4.795, 12.368], [9.913, 3.636, 10.679], [0.834, 0.583, 12.108], [8.979, 3.137, 6.016], [5.419, 7.839, 18.137], [10.008, 3.449, 9.051], [2.141, 1.518, 11.731], [10.482, 1.308, 13.322], [3.682, 2.845, 22.14], [1.974, 6.442, 19.46], [8.925, 1.434, 21.655], [3.684, 1.473, 23.614], [1.934, 3.963, 21.838], [7.208, 0.034, 19.806], [0.183, 2.848, 22.135], [7.187, 2.568, 20.097], [5.416, 1.146, 19.588], [10.478, 5.272, 19.281], [5.43, 1.434, 21.654], [3.679, 6.733, 23.585], [1.935, 2.389, 18.052], [0.293, 7.746, 19.964], [8.548, 0.092, 17.621], [1.937, 9.22, 21.826], [5.469, 6.408, 19.5], [5.578, 2.498, 18.117], [7.182, 4.294, 23.659], [0.133, 2.577, 19.913], [3.678, 4.291, 23.66], [0.185, 8.103, 22.106], [5.43, 5.441, 23.224], [8.93, 3.96, 21.843], [5.44, 5.064, 17.729], [3.688, 9.529, 23.644], [8.935, 0.178, 23.232], [10.354, 9.478, 17.586], [5.43, 3.961, 21.848], [0.184, 4.293, 23.653], [7.185, 8.1, 22.11], [3.62, 3.683, 18.249], [0.181, 6.733, 23.578], [5.428, 6.688, 21.632], [3.696, 2.513, 19.978], [9.018, 6.647, 19.572], [5.439, 9.218, 21.829], [1.934, 6.693, 21.628], [1.806, 10.045, 17.873], [7.351, 5.469, 19.417], [7.179, 1.475, 23.616], [0.186, 9.531, 23.644], [0.184, 1.474, 23.605], [8.835, 1.332, 19.531], [3.686, 8.1, 22.108], [7.179, 6.733, 23.587], [8.964, 3.948, 15.299], [2.3, 7.442, 17.752], [8.77, 2.796, 17.948], [5.657, 10.449, 17.82], [8.926, 6.689, 21.629], [7.189, 9.53, 23.65], [3.734, 5.244, 19.628], [3.604, 7.8, 19.957], [0.034, 7.922, 16.233], [1.934, 5.441, 23.217], [4.114, 3.541, 16.221], [7.179, 2.847, 22.141], [10.461, 0.067, 19.43], [7.084, 9.056, 18.34], [8.932, 5.441, 23.219], [10.011, 5.037, 16.532], [7.152, 7.869, 20.032], [5.437, 0.179, 23.233], [1.938, 1.437, 21.653], [0.26, 3.65, 18.053], [8.934, 9.218, 21.827], [1.937, 0.179, 23.23], [1.483, 9.796, 12.741], [1.853, 0.994, 19.484], [3.622, 8.992, 18.068], [9.529, 3.858, 13.366], [3.677, 10.497, 19.535], [8.626, 7.57, 15.421], [5.688, 10.009, 11.191], [6.957, 1.582, 13.164], [6.922, 1.363, 16.632], [1.213, 6.247, 16.447], [7.081, 3.795, 18.567], [6.11, 0.292, 14.833], [5.092, 4.854, 11.342], [6.915, 3.636, 16.028], [8.835, 7.996, 18.048], [1.958, 4.898, 17.8], [0.091, 2.655, 15.767], [6.539, 3.911, 13.072], [8.47, 1.737, 14.872], [7.998, 5.751, 14.636], [9.57, 8.021, 13.673], [1.103, 8.698, 14.478]]}, "structure_after_r2SCAN": {"cell_angstrom": [10.5, 10.5, 29.0], "elements": "Si O Si Si Si O O Si O O Si O O O O O Si O Si O O O O Si O Si Si O O O O Si O O O Si Si Si O O O Si Si Si Si O Si O O O O O O Si O O Si O O O O O O O O O Si O O Si O O Hf Hf O O O O Hf O Hf O O O O O O O Hf O O O O Hf Hf O O O Hf Hf O O Hf Hf O O O Hf O O O O O O O Hf Hf O Hf O O O O O O O O Hf O Hf O Hf Hf O O Hf O Hf O Hf O Hf Hf O O Mg Mg Sm Sm Mg Mg O Sm O O O O O O O O Sm", "tags": "000101000001100001110101011000110100001110110110101011000011010011101011212221211122111211212222122122212211221122212211112211121211211221221111111111111111111111", "positions_angstrom": [[4.517, 4.554, 6.331], [3.075, 4.313, 7.024], [4.161, 9.939, 6.348], [5.19, 8.827, 15.093], [8.043, 7.101, 6.414], [4.225, 0.366, 10.337], [4.951, 3.144, 5.674], [3.866, 0.668, 8.829], [1.1, 3.578, 8.691], [8.564, 9.489, 8.779], [5.426, 1.963, 6.691], [8.967, 8.087, 10.972], [10.244, -0.131, 10.983], [9.339, 2.092, 8.419], [1.422, 2.11, 6.584], [8.844, 5.83, 5.817], [1.598, 0.598, 7.164], [9.094, 5.638, 11.934], [3.613, 1.41, 11.535], [7.531, -0.119, 11.137], [9.036, 8.365, 6.476], [5.731, 5.902, 9.732], [6.899, 2.22, 7.257], [9.993, 0.882, 14.945], [2.257, 0.732, 8.643], [4.578, 7.214, 12.482], [8.866, 9.62, 10.448], [7.51, 6.721, 7.911], [4.508, 1.939, 8.045], [8.569, 0.456, 6.522], [3.305, 6.098, 12.225], [9.913, 4.247, 12.076], [5.689, 4.797, 7.438], [4.55, 7.944, 13.879], [2.621, 10.382, 6.128], [6.006, 6.187, 8.21], [9.541, 4.578, 6.532], [8.461, 1.982, 7.038], [5.874, 6.17, 12.605], [4.762, 8.159, 11.259], [0.75, 6.997, 11.883], [9.264, 9.726, 7.312], [6.391, 5.053, 13.689], [1.685, 5.988, 12.746], [1.624, 3.633, 7.138], [4.886, 1.105, 12.49], [9.624, 7.187, 12.173], [5.227, 0.574, 5.876], [3.747, 8.857, 15.925], [0.638, 4.596, 6.273], [5.138, 4.979, 14.729], [5.017, 7.252, 7.489], [1.696, 6.292, 14.327], [5.138, 3.853, 15.891], [9.304, 4.631, 8.166], [4.519, 5.859, 5.34], [5.155, 7.275, 5.863], [0.322, 10.137, 7.357], [6.541, 8.214, 15.826], [3.662, 2.828, 10.836], [6.736, 7.377, 5.479], [-0.1, 10.074, 15.762], [4.384, 8.617, 5.441], [4.37, 9.854, 7.987], [1.003, 4.515, 12.434], [9.772, 3.466, 10.642], [0.816, 0.075, 12.253], [8.979, 3.137, 6.016], [5.13, 7.168, 17.86], [10.008, 3.449, 9.051], [2.084, 1.018, 11.822], [10.454, 0.88, 13.392], [3.386, 2.231, 21.844], [1.713, 5.813, 19.123], [8.629, 0.82, 21.358], [3.388, 0.858, 23.318], [1.639, 3.348, 21.542], [6.907, -0.569, 19.553], [-0.113, 2.234, 21.839], [6.877, 1.951, 19.796], [5.124, 0.545, 19.334], [10.267, 4.699, 19.09], [5.135, 0.82, 21.358], [3.384, 6.118, 23.289], [1.673, 1.771, 17.76], [-0.052, 7.281, 19.46], [8.317, -0.625, 17.508], [1.641, 8.605, 21.53], [5.191, 5.753, 19.215], [5.248, 1.864, 17.812], [6.887, 3.679, 23.362], [-0.151, 2.008, 19.619], [3.383, 3.676, 23.364], [-0.11, 7.488, 21.81], [5.135, 4.826, 22.928], [8.635, 3.346, 21.547], [5.213, 4.422, 17.43], [3.392, 8.914, 23.348], [8.639, -0.436, 22.936], [10.099, 8.7, 17.671], [5.134, 3.346, 21.552], [-0.111, 3.679, 23.357], [6.889, 7.485, 21.814], [3.332, 3.056, 17.922], [-0.114, 6.118, 23.282], [5.132, 6.073, 21.336], [3.397, 1.913, 19.685], [8.711, 5.968, 19.245], [5.144, 8.603, 21.533], [1.639, 6.078, 21.332], [1.577, 9.37, 17.708], [7.064, 4.809, 19.167], [6.884, 0.86, 23.319], [-0.109, 8.916, 23.348], [-0.112, 0.86, 23.309], [8.544, 0.722, 19.255], [3.391, 7.486, 21.812], [6.884, 6.119, 23.29], [8.656, 3.493, 15.194], [2.152, 6.821, 17.457], [8.461, 2.216, 17.659], [5.269, 9.77, 17.677], [8.631, 6.075, 21.332], [6.893, 8.915, 23.353], [3.451, 4.623, 19.303], [3.334, 7.172, 19.702], [-0.069, 7.44, 16.124], [1.638, 4.826, 22.92], [3.798, 2.993, 15.902], [6.884, 2.232, 21.845], [10.225, -0.476, 19.311], [6.782, 8.416, 18.078], [8.636, 4.826, 22.923], [9.68, 4.604, 16.409], [6.888, 7.233, 19.74], [5.142, -0.436, 22.937], [1.642, 0.822, 21.356], [0.001, 3.056, 17.789], [8.639, 8.603, 21.531], [1.642, -0.436, 22.934], [1.442, 9.305, 12.964], [1.594, 0.414, 19.239], [3.425, 8.42, 17.969], [9.192, 3.369, 13.245], [3.384, 9.887, 19.423], [8.505, 7.15, 15.308], [5.66, 9.742, 11.033], [7.004, 1.422, 12.92], [6.67, 0.691, 16.369], [0.97, 5.709, 16.127], [6.752, 3.162, 18.276], [5.751, -0.213, 14.567], [4.882, 4.55, 11.107], [6.581, 3.013, 15.635], [8.425, 7.217, 17.636], [1.67, 4.301, 17.501], [-0.12, 2.29, 15.689], [6.403, 3.701, 12.741], [8.343, 1.216, 14.801], [7.725, 5.33, 14.562], [9.278, 7.737, 13.616], [1.584, 8.574, 15.004]]}, "notes_on_the_results": {"known_limit": "Where our DFT code holds a lanthanide's 4f shell in the core, it uses pslibrary's PAW files with an added f projector. That projector was set by agreement with VASP, so a repeat in VASP isn't wholly independent. "}, "run_times": ["melt and quench of 2 cells with the learned potential PET-MAD, 64 runs (162 atoms): 2,073 to 5,385 s each on 4 vCPUs (AMD EPYC, Intel Xeon).", "r²SCAN relaxation in our DFT code, 128 runs (162 atoms): 126 to 837 s each on 16 vCPUs (AMD EPYC, Intel Xeon).", "HSE06 single point in our DFT code, 4 runs (162 atoms): 454 to 574 s each on 16 vCPUs (AMD EPYC)."]}